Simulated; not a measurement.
{"formula": "V2RuN", "space_group": "P6_3/mmc", "property": "orbital make-up of the electronic states", "method": {"name": "r²SCAN, with Löwdin's projections of the states", "program": "our DFT code", "known_error": "In our tests on 61 crystals, our DFT code and VASP agreed within 0.05 eV on a centre and 1 point on a share nine times in ten, but another choice of orbitals often changes a share by 10 to 60% of itself, and typically moves a centre by 0.1 eV, or by 0.3 for an early metal's d and 0.7 for a metal's p."}, "notes": ["Our DFT code projects the states on free atoms' orbitals, made orthogonal by Löwdin's method, and our own script averages over energy, so counts and shares are approximate.", "A shell's centre is the mean energy of the middle 80% of its filled states, over all its element's atoms, and its marks are the means around their 10% and 90% points. Its count includes its share of the bonds, so a formally empty shell has one too.", "What a shell has below the lowest energy that is counted, as in the 2s bands of N, O and F, is left out, so its count can be short.", "Energies are from the Fermi level, and states are counted down to −12 eV. A shell may have gaps between its marks, so its centre is a mean and needn't be a level. Weight in a distant band can pull a mark far out, and the centre too.", "Densities of states are of both spins, and are converged to about 5%, except beside narrow peaks and in dips. Those at the Fermi level are averaged over about 0.1 eV, so beside a steep edge they take in its tail.", "The rest of the states lies in shells that aren't named, such as most elements' outer s, or in no orbital, as between the atoms. Most metals' empty p shells aren't projected on, so their neighbours' counts and shares take in part of that weight."], "values": {"filled_shells": {"V 3d": {"electrons_per_atom": 3.7, "centre_eV": -2.75, "lower_mark_eV": -6.8, "upper_mark_eV": -0.4}, "Ru 4d": {"electrons_per_atom": 7.2, "centre_eV": -2.74, "lower_mark_eV": -4.3, "upper_mark_eV": -0.9}, "N 2p": {"electrons_per_atom": 4.1, "centre_eV": -6.68, "lower_mark_eV": -8.0, "upper_mark_eV": -4.8}}, "states_at_the_fermi_level_per_eV_per_atom": 0.57, "mean_states_per_eV_per_atom_in_ranges_from_the_fermi_level": {"−1.5 to 0 eV": 0.79, "−0.3 to 0 eV": 0.64, "0 to 0.3 eV": 0.52, "0 to 1.5 eV": 1.01}, "shares_at_the_fermi_level_percent": {"V 3d": 63, "Ru 4d": 31, "N 2p": 2, "the rest": 4}, "states_at_the_fermi_level_per_eV_per_atom_of_its_element": {"V 3d": 0.71, "Ru 4d": 0.7, "N 2p": 0.045}}, "structure": {"cell": {"a": 2.829, "c": 12.829}, "sites": [["V", "4f", "1/3", "2/3", 0.5874], ["Ru", "2c", "1/3", "2/3", 0.25], ["N", "2a", 0, 0, 0]], "relaxed_in": "r²SCAN", "starting_structure": "a calculated one, made by putting other elements into a structure from the Materials Project or the Crystallography Open Database and relaxing it with the learned potential PET-OMat"}, "ground_state": {"method": "r²SCAN", "program": "our DFT code", "energy_above_hull_meV_per_atom": 48, "magnetic_order": "none"}, "notes_on_the_results": {"notes": ["Within 1.5 eV of the Fermi level the density of states, per eV and atom and averaged over about 0.1 eV, is highest (1.72) at the upper end of that range. Within 1.5 eV of the Fermi level it is lowest (0.51) at +0.20 eV."]}, "run_times": {"this_property": ["Our DFT code, r²SCAN single point with density of states (8 atoms, 588 k-points, 3,645-point k-mesh for the density of states): 26 s on 4 vCPUs (AMD EPYC)."]}}